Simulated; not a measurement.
{"formula": "CaRh2GaGe", "space_group": "I4mm", "property": "orbital make-up of the electronic states", "method": {"name": "r²SCAN, with Löwdin's projections of the states", "program": "our DFT code", "known_error": "In our tests on 61 crystals, our DFT code and VASP agreed within 0.05 eV on a centre and 1 point on a share nine times in ten, but another choice of orbitals often changes a share by 10 to 60% of itself, and typically moves a centre by 0.1 eV, or by 0.3 for an early metal's d and 0.7 for a metal's p."}, "notes": ["Our DFT code projects the states on free atoms' orbitals, made orthogonal by Löwdin's method, and our own script averages over energy, so counts and shares are approximate.", "A shell's centre is the mean energy of the middle 80% of its filled states, over all its element's atoms, and its marks are the means around their 10% and 90% points. Its count includes its share of the bonds, so a formally empty shell has one too.", "Energies are from the Fermi level, and states are counted down to −12 eV, or −17 for Ga 4s, Ga 4p, Ge 4s and Ge 4p. A shell may have gaps between its marks, so its centre is a mean and needn't be a level. Weight in a distant band can pull a mark far out, and the centre too.", "Densities of states are of both spins, and are converged to about 5%, except beside narrow peaks and in dips. Those at the Fermi level are averaged over about 0.1 eV, so beside a steep edge they take in its tail.", "The rest of the states lies in shells that aren't named, such as most elements' outer s, or in no orbital, as between the atoms. Most metals' empty p shells aren't projected on, so their neighbours' counts and shares take in part of that weight.", "The empty d shell of Ca is projected on for the shares, and not for the counts.", "The d shell of Ca is wide enough to take in part of the neighbours' states, so its weight at the Fermi level can be too high."], "structure": {"cell": {"a": 4.192, "c": 10.239}, "sites": [["Ca", "2a", 0, 0, 0], ["Rh", "4b", 0, 0.5, 0.2467], ["Ga", "2a", 0, 0, 0.3718], ["Ge", "2a", 0, 0, 0.6286]], "relaxed_in": "r²SCAN", "starting_structure": "a calculated one from the Open Quantum Materials Database"}, "values": {"filled_shells": {"Rh 4d": {"electrons_per_atom": 8.5, "centre_eV": -2.61, "lower_mark_eV": -4.6, "upper_mark_eV": -1.2}, "Ga 4s": {"electrons_per_atom": 1.3, "centre_eV": -6.64, "lower_mark_eV": -8.8, "upper_mark_eV": -2.0}, "Ga 4p": {"electrons_per_atom": 2.3, "centre_eV": -2.91, "lower_mark_eV": -6.1, "upper_mark_eV": -0.7}, "Ge 4s": {"electrons_per_atom": 1.4, "centre_eV": -9.22, "lower_mark_eV": -10.1, "upper_mark_eV": -4.0}, "Ge 4p": {"electrons_per_atom": 2.9, "centre_eV": -3.46, "lower_mark_eV": -5.6, "upper_mark_eV": -0.9}}, "states_at_the_fermi_level_per_eV_per_atom": 0.39, "mean_states_per_eV_per_atom_in_ranges_from_the_fermi_level": {"−1.5 to 0 eV": 0.56, "−0.3 to 0 eV": 0.49, "0 to 0.3 eV": 0.34, "0 to 1.5 eV": 0.45}, "shares_at_the_fermi_level_percent": {"Rh 4d": 37, "Ge 4p": 17, "Ca 3d": 17, "Ga 4p": 15, "Ga 4s": 4, "Ge 4s": 3, "the rest": 8}, "states_at_the_fermi_level_per_eV_per_atom_of_its_element": {"Ca 3d": 0.33, "Rh 4d": 0.35, "Ga 4s": 0.072, "Ga 4p": 0.29, "Ge 4s": 0.05, "Ge 4p": 0.34}}, "ground_state": {"method": "r²SCAN", "program": "our DFT code", "energy_above_hull_meV_per_atom": 0, "magnetic_order": "none"}, "notes_on_the_results": {"notes": ["Within 1.5 eV of the Fermi level the density of states, per eV and atom and averaged over about 0.1 eV, is highest (1.37) at −1.35 eV. Within 1.5 eV of the Fermi level it is lowest (0.25) at −0.60 eV."]}, "run_times": {"this_property": ["Our DFT code, r²SCAN single point with density of states, 2 runs (5 atoms, 9×9×9 k-mesh, 17×17×17 k-mesh for the density of states): 48 to 51 s each on 4 vCPUs (AMD EPYC).", "Of these, the runs added for the analysis of the shells (methods run: r²SCAN) used 3.2 vCPU-minutes.", "Of these, the runs added for the analysis of the Fermi level (methods run: r²SCAN) used 3.4 vCPU-minutes.", "A calculation may also rest on runs that weren't added for it."]}}